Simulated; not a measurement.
{"formula": "C3H4CuN3S", "space_group": "P2_1/c", "property": "Bader charges", "method": {"name": "r²SCAN+rVV10, with Bader's analysis of the density", "program": "our DFT code", "known_error": "In our tests on over 100 crystals, our DFT code's and VASP's mean charges of an element differed by 0.01 e in the median, and by about 0.3 e at most, in perchlorates, where our DFT code's match a calculation with all the electrons."}, "notes": ["Sites are numbered by element in the order of the structure's list, and are given only where an element's atoms differ by 0.05 e or more.", "A Bader charge is not an oxidation state: in a salt it's usually smaller, and in an alloy it also counts how the atoms share the space.", "Our own script averages the atoms' charges, and gives any maximum of the density on a bond between two like atoms of a non-metal or metalloid to those atoms.", "The remaining notes are on the crystal's structure and ground state.", "r²SCAN+rVV10 puts Cu's and Ag's filled d levels too high, so such a compound's gap is typically 0.6 to 1.1 eV too narrow, and can close."], "structure": {"cell": {"a": 8.563, "b": 5.004, "c": 12.03, "beta": 114.37}, "sites": [["Cu", "4e", 0.0071, -0.0006, 0.342], ["C", "4e", 0.1982, 0.0067, 0.1518], ["C", "4e", 0.2586, 0.1059, 0.9976], ["C", "4e", 0.4225, 0.7205, 0.1227], ["N", "4e", 0.1089, 0.2234, 0.0971], ["N", "4e", 0.1465, 0.218, 0.4983], ["N", "4e", 0.2966, 0.5678, 0.5912], ["H", "4e", 0.311, 0.0941, 0.9302], ["H", "4e", 0.3858, 0.5639, 0.1697], ["H", "4e", 0.424, 0.6402, 0.039], ["H", "4e", 0.4506, 0.2037, 0.8182], ["S", "4e", 0.1903, 0.6735, 0.772]], "relaxed_in": "r²SCAN+rVV10", "starting_structure": "a measured one from the Crystallography Open Database"}, "values": {"mean_charges_e": {"Cu": 0.64, "C": 0.74, "N": -0.98, "H": 0.08, "S": -0.23}, "charges_of_unlike_sites_e": {"C1": 0.8, "C2": 1.09, "C3": 0.34, "N1": -0.79, "N2": -0.83, "N3": -1.34, "H1": 0.13, "H2": 0.08, "H3": 0.07, "H4": 0.04}, "mean_basin_volumes_Å3": {"Cu": 13.4, "C": 8.0, "N": 11.1, "H": 5.6, "S": 24.3}}, "ground_state": {"method": "r²SCAN+rVV10", "program": "our DFT code", "energy_above_hull_meV_per_atom": 212, "magnetic_order": "none"}, "notes_on_the_results": {"notes": ["The remaining notes are on the crystal's structure and ground state.", "Its volume ends 6% smaller than in the measured structure from which it began. The calculation leaves out thermal and zero-point expansion."]}, "run_times": {"this_property": ["Our DFT code, r²SCAN+rVV10 single point with Bader charges (48 atoms, 96 k-points): 38 s on 16 vCPUs (AMD EPYC)."]}}